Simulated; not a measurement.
{"formula": "KPb2Cl5", "space_group": "P2_1/c", "property": "the gap, split-off energies, and Rashba and valley splittings of an insulator", "method": {"name": "a study of the band edges with spin–orbit coupling, starting from the crystal as relaxed in r²SCAN+rVV10", "program": "dft", "settings": {"functional": "r2SCAN"}, "run_in": "r²SCAN with spin–orbit coupling", "as_run": ["The DFT code calculated the crystal again in r²SCAN with spin–orbit coupling, self-consistently and with no atom moved."], "in_general": "The DFT code finds the band edges self-consistently with spin–orbit coupling, on the ground state's structure. A Rashba or other linear coefficient is half the slope at which the spins' branches part, from where time reversal joins them. In r²SCAN, split-off energies lie typically 5% under the measurements in Carrier and Wei (arXiv:cond-mat/0403409). One giant Rashba splitting matches Sakano's photoemission (arXiv:1205.3005). The gaps are too narrow. The DFT code gives the levels and spins. Our own scripts take their differences and slopes, and take the crystal field out of a split-off energy by Hopfield's model."}, "notes": ["The DFT code calculated the crystal again in r²SCAN with spin–orbit coupling, self-consistently and with no atom moved.", "The crystal has an inversion, which with time reversal keeps every level twofold, so no band's spins are split."], "structure": {"cell": {"a": 8.81, "b": 7.871, "c": 12.409, "beta": 89.98}, "sites": [["K", "4e", 0.0088, 0.0513, 0.3302], ["Pb", "4e", 0.2449, 0.5689, 0.4931], ["Pb", "4e", 0.5065, 0.0124, 0.3248], ["Cl", "4e", 0.0422, 0.1786, 0.0843], ["Cl", "4e", 0.2638, 0.6891, 0.7222], ["Cl", "4e", 0.2702, 0.156, 0.8113], ["Cl", "4e", 0.2747, 0.5386, 0.9988], ["Cl", "4e", 0.4571, 0.1671, 0.0978]], "relaxed_in": "r²SCAN+rVV10", "starting_structure": "a measured one from the Crystallography Open Database"}, "values": {"band_gap_with_spin–orbit_coupling_in_r²SCAN_in_eV": 3.4, "split-off_energy_of_the_valence_edge_in_r²SCAN_in_eV": null, "spin_splitting_at_the_valence_edge_in_r²SCAN_in_meV": 0, "linear_coefficient_of_the_valence_edge's_spin_splitting_in_r²SCAN_in_eV_Å": 0, "share_of_Rashba's_pattern_in_the_valence_edge's_spins_in_r²SCAN_in_%": 0, "share_of_the_valence_edge's_spins_on_one_axis_in_r²SCAN_in_%": null, "overall_share_of_the_valence_edge's_spins_on_one_axis_in_r²SCAN_in_%": null, "split-off_energy_of_the_conduction_edge_in_r²SCAN_in_eV": null, "spin_splitting_at_the_conduction_edge_in_r²SCAN_in_meV": 0, "linear_coefficient_of_the_conduction_edge's_spin_splitting_in_r²SCAN_in_eV_Å": 0, "share_of_Rashba's_pattern_in_the_conduction_edge's_spins_in_r²SCAN_in_%": 0, "share_of_the_conduction_edge's_spins_on_one_axis_in_r²SCAN_in_%": null, "overall_share_of_the_conduction_edge's_spins_on_one_axis_in_r²SCAN_in_%": null, "valley_splitting_of_the_valence_edge_in_r²SCAN_in_meV": 0}, "notes_on_the_results": {"notes": ["Band gap with the coupling: 3.40 eV, indirect, from a point near k = (0.1, 0, 0.02) to a point near k = (0.09, 0.3, 0.48), against 4.07 eV without it. Here k is in the reciprocal axes of the conventional cell.", "Without the coupling, neither edge is a threefold level that lies clear of the other bands, so no split-off energy is given."]}, "run_times": {"this_calculation": ["r²SCAN single point, 2 runs (32 atoms): 13 s (48 k-points) and 26 s (18 k-points) on 16 vCPUs (Intel Xeon).", "r²SCAN single point with band energies, 3 runs (32 atoms, 18 k-points): from 36 s (bands at 59 k-points) to 74 s (bands at 45 k-points) on 16 vCPUs, summing to 2.5 min.", "r²SCAN+SOC single point with band energies (32 atoms, 18 k-points, with a search for the band edges over many further k-points): 57 min on 16 vCPUs (AMD EPYC).", "Together these used 16 vCPU-hours."]}}